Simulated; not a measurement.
{"material": "amorphous Ga₀.₈Si₀.₂O₁.₃₇N₀.₁₅ on GaN", "family": "amorphous insulators on GaN and silicon carbide", "design": {"channel": "GaN", "host": "Ga", "guest": "Si", "share": 0.2, "nitrogen": 0.1}, "what": "one cell of amorphous Ga₀.₈Si₀.₂O₁.₃₇N₀.₁₅", "formula": "Ga40N8O68Si10", "method": "Quenched from the melt with the learned potential PET-MAD, which also gave the vibrations, and relaxed with its cell in r²SCAN (our DFT code). The gap with vibrations is from one snapshot, so its difference from the gap at rest is noisy. A gap is at Γ. It passes over one filled level for every 20 anions, and up to as many empty ones that are spread over fewer than ten atoms. The optical permittivity is from r²SCAN in VASP.", "check_against_measurements": {"summary": "Barriers for holes were compared with 18 photoemission values from three groups, mostly of simple oxides on GaN. A change of insulator within one group's values was 0.63 eV off, against 1.03 eV for predicting no change, but among the metal oxides alone it was hardly better than predicting no change. Barriers for electrons failed the same check (1.6 eV off, no better than no change), and oxynitrides, the interface's own dipole and the other properties are unchecked.", "properties": {"barrier for holes": {"bar": "missed, with an error in a change of 0.63 eV, where 0.5 was allowed and predicting no change gives 1.03", "least_change_taken_as_resolved": "0.65 eV"}}, "failed": {"barrier for electrons": "an error in a change of 1.63 eV, against a bar of 0.50 and 1.60 for predicting no change"}}, "known_limit": "Against 12 measured cases on GaN and SiC, ten of this method's conduction edges were within about 0.8 eV, as often high as low. MgO's was about 3 eV too low, and that of an oxide of Al and Ti 1.5 eV too high. So a change in the barrier for electrons between insulators was no better than predicting none.", "caveats": ["By our own rule, a cell is partly crystallised if its cations' strongest Bragg peak is over half a perfect crystal's. Glassy ones have 0.15 to 0.4 of it, and some lie between.", "The hybrid's gaps of these glasses can miss those of real films by about 2 eV either way. Silica's is 9.9 eV against a measured 8.9 (Afanas'ev and Stesmans, 2000), and MgO's barriers on GaN are 2.3 eV for holes and 0.1 for electrons, against a measured 1.2 and 2.8 (Supardan and colleagues, 2019)."], "quench_ps": 14.7, "partly_crystallised": false, "density_g_cm3": 4.291, "optical_permittivity_zz": 3.163, "gap_ev": {"r2scan": 2.97, "hse06": 4.101, "dielectric_dependent_pbe0": 5.487, "dielectric_dependent_pbe0_with_vibrations": 5.307}, "cations": {"Ga": {"anions_around": 4.25, "median_bond_angstrom": 1.883}, "Si": {"anions_around": 4.0, "median_bond_angstrom": 1.629}}, "largest_force_left_ev_angstrom": 0.051, "structure_from_learned_potential": {"lattice_angstrom": [[11.844, 0.0, 0.0], [0.0, 11.844, 0.0], [0.0, 0.0, 11.844]], "sites_fractional": [["O", 0.3291, 0.9862, 0.2708], ["Si", 0.1886, 0.9847, 0.2701], ["O", 0.4876, 0.7272, 0.9056], ["Ga", 0.0086, 0.2773, 0.5351], ["O", 0.433, 0.3544, 0.6319], ["O", 0.3336, 0.1478, 0.8626], ["O", 0.1449, 0.8759, 0.2021], ["O", 0.3993, 0.7185, 0.6578], ["Ga", 0.7369, 0.578, 0.0689], ["Ga", 0.0262, 0.0468, 0.4639], ["O", 0.1512, 0.9951, 0.3996], ["O", 0.1062, 0.1634, 0.8368], ["N", 0.7018, 0.3478, 0.7394], ["O", 0.3653, 0.2336, 0.3927], ["Si", 0.4674, 0.8459, 0.6487], ["O", 0.4283, 0.3677, 0.1141], ["Ga", 0.4731, 0.5859, 0.9824], ["N", 0.4125, 0.1423, 0.1421], ["Ga", 0.2075, 0.6146, 0.9504], ["Ga", 0.5063, 0.6599, 0.7647], ["Ga", 0.6768, 0.4813, 0.8247], ["Ga", 0.2605, 0.1884, 0.1435], ["Si", 0.8832, 0.844, 0.4624], ["Ga", 0.108, 0.4816, 0.5962], ["Ga", 0.3944, 0.9829, 0.0977], ["Ga", 0.005, 0.1085, 0.7372], ["O", 0.0156, 0.6061, 0.5392], ["Ga", 0.1344, 0.6015, 0.199], ["Si", 0.5438, 0.7714, 0.1577], ["Ga", 0.7409, 0.2967, 0.4344], ["O", 0.7389, 0.6222, 0.2228], ["O", 0.2172, 0.32, 0.2231], ["O", 0.4085, 0.6678, 0.4016], ["N", 0.0088, 0.6271, 0.2908], ["Ga", 0.4847, 0.1133, 0.8683], ["O", 0.8065, 0.428, 0.092], ["O", 0.1624, 0.6927, 0.0756], ["O", 0.967, 0.9563, 0.7589], ["O", 0.614, 0.2575, 0.1693], ["Ga", 0.3084, 0.588, 0.4903], ["Si", 0.8511, 0.3767, 0.9664], ["O", 0.9089, 0.83, 0.1385], ["O", 0.3411, 0.4454, 0.4281], ["O", 0.6469, 0.7957, 0.0711], ["Ga", 0.073, 0.4131, 0.8253], ["Ga", 0.4281, 0.5759, 0.275], ["Ga", 0.1568, 0.8474, 0.0523], ["Ga", 0.8422, 0.3998, 0.6698], ["O", 0.9358, 0.0448, 0.2495], ["Ga", 0.2418, 0.3336, 0.3784], ["O", 0.1242, 0.371, 0.477], ["O", 0.5935, 0.7974, 0.6802], ["O", 0.4317, 0.8383, 0.1256], ["O", 0.8214, 0.8284, 0.3378], ["O", 0.8941, 0.9761, 0.4927], ["O", 0.1548, 0.0944, 0.1931], ["O", 0.9904, 0.3592, 0.9555], ["O", 0.0527, 0.1377, 0.5935], ["O", 0.2299, 0.347, 0.8112], ["Ga", 0.2896, 0.4366, 0.1206], ["O", 0.5352, 0.4776, 0.3272], ["Ga", 0.4705, 0.3568, 0.4511], ["Ga", 0.6627, 0.9363, 0.9995], ["Ga", 0.3827, 0.851, 0.8941], ["O", 0.562, 0.0666, 0.3367], ["O", 0.5033, 0.6351, 0.1428], ["O", 0.7576, 0.4284, 0.3402], ["O", 0.2833, 0.548, 0.2319], ["Ga", 0.0719, 0.3323, 0.0918], ["O", 0.535, 0.2307, 0.962], ["O", 0.1891, 0.6525, 0.419], ["O", 0.6439, 0.6004, 0.7298], ["O", 0.3297, 0.5321, 0.0011], ["O", 0.4155, 0.9179, 0.7519], ["O", 0.1312, 0.4745, 0.0953], ["Ga", 0.8263, 0.988, 0.8239], ["O", 0.5756, 0.1607, 0.7499], ["N", 0.2512, 0.5448, 0.6376], ["O", 0.9664, 0.2666, 0.178], ["Ga", 0.2448, 0.6925, 0.7119], ["Ga", 0.9032, 0.7824, 0.9891], ["O", 0.5795, 0.792, 0.2862], ["O", 0.7003, 0.0492, 0.8944], ["Ga", 0.5213, 0.7729, 0.423], ["O", 0.1218, 0.5555, 0.8414], ["O", 0.8247, 0.5504, 0.6283], ["N", 0.8323, 0.758, 0.565], ["O", 0.6235, 0.533, 0.9699], ["Si", 0.4979, 0.2537, 0.0894], ["Ga", 0.3454, 0.4375, 0.728], ["Ga", 0.6686, 0.5572, 0.3505], ["O", 0.0137, 0.8009, 0.4434], ["Ga", 0.8348, 0.9352, 0.2201], ["Ga", 0.6939, 0.6923, 0.6087], ["Ga", 0.7506, 0.3411, 0.2074], ["Ga", 0.8837, 0.6945, 0.2194], ["O", 0.4698, 0.882, 0.5181], ["O", 0.1994, 0.2576, 0.0129], ["N", 0.7875, 0.2108, 0.2989], ["Si", 0.2228, 0.2204, 0.8743], ["Ga", 0.045, 0.8212, 0.7761], ["O", 0.2795, 0.9284, 0.9941], ["O", 0.8513, 0.1347, 0.7624], ["Ga", 0.5761, 0.287, 0.6526], ["O", 0.7961, 0.8643, 0.915], ["N", 0.008, 0.3867, 0.6819], ["O", 0.0445, 0.829, 0.9374], ["O", 0.7154, 0.0057, 0.1447], ["O", 0.4485, 0.5193, 0.8143], ["Ga", 0.7168, 0.2035, 0.8303], ["Si", 0.0579, 0.6755, 0.4172], ["O", 0.1537, 0.8057, 0.6724], ["O", 0.8561, 0.312, 0.5367], ["O", 0.8751, 0.6426, 0.0488], ["Ga", 0.6657, 0.119, 0.2428], ["O", 0.8269, 0.4766, 0.8772], ["O", 0.6297, 0.6568, 0.4692], ["Ga", 0.4199, 0.1079, 0.315], ["Si", 0.9289, 0.1773, 0.275], ["Si", 0.9122, 0.6563, 0.6274], ["O", 0.2701, 0.7317, 0.8628], ["N", 0.6014, 0.2893, 0.4973], ["O", 0.7859, 0.2605, 0.9584], ["O", 0.4976, 0.9794, 0.9619], ["O", 0.0013, 0.192, 0.3921], ["O", 0.954, 0.6963, 0.7492]]}, "structure_after_r2scan": {"lattice_angstrom": [[11.908, -0.169, 0.184], [-0.169, 11.858, -0.127], [0.184, -0.127, 11.708]], "sites_fractional": [["O", 0.3222, 0.9889, 0.2704], ["Si", 0.1826, 0.9859, 0.2694], ["O", 0.4891, 0.7266, 0.909], ["Ga", 0.0054, 0.284, 0.5341], ["O", 0.4303, 0.3512, 0.6309], ["O", 0.3331, 0.1476, 0.8593], ["O", 0.1369, 0.8721, 0.2088], ["O", 0.4047, 0.7233, 0.6629], ["Ga", 0.7394, 0.5781, 0.0669], ["Ga", 0.017, 0.0552, 0.4588], ["O", 0.1454, 0.0065, 0.4002], ["O", 0.1063, 0.1634, 0.8327], ["N", 0.6955, 0.3436, 0.7403], ["O", 0.3598, 0.2357, 0.3973], ["Si", 0.4767, 0.8498, 0.6554], ["O", 0.4322, 0.3678, 0.1025], ["Ga", 0.4752, 0.5867, 0.9854], ["N", 0.4086, 0.1445, 0.1412], ["Ga", 0.2114, 0.6115, 0.9528], ["Ga", 0.5071, 0.6596, 0.7653], ["Ga", 0.6745, 0.4806, 0.8226], ["Ga", 0.2575, 0.1855, 0.138], ["Si", 0.8869, 0.8423, 0.4662], ["Ga", 0.1074, 0.4879, 0.5963], ["Ga", 0.3935, 0.9805, 0.1069], ["Ga", 0.004, 0.1114, 0.7333], ["O", 0.0179, 0.61, 0.5431], ["Ga", 0.1385, 0.5976, 0.2026], ["Si", 0.5455, 0.7734, 0.16], ["Ga", 0.7394, 0.3021, 0.4359], ["O", 0.7419, 0.6236, 0.2214], ["O", 0.2219, 0.317, 0.2226], ["O", 0.4115, 0.6712, 0.4013], ["N", 0.0095, 0.6284, 0.2919], ["Ga", 0.4799, 0.0988, 0.8611], ["O", 0.8038, 0.4281, 0.0892], ["O", 0.1623, 0.6902, 0.0789], ["O", 0.9708, 0.9581, 0.7566], ["O", 0.6116, 0.2568, 0.166], ["Ga", 0.3075, 0.5915, 0.488], ["Si", 0.8489, 0.3734, 0.9627], ["O", 0.9068, 0.8299, 0.1375], ["O", 0.3447, 0.4482, 0.4288], ["O", 0.6471, 0.7951, 0.0676], ["Ga", 0.0753, 0.4105, 0.8228], ["Ga", 0.4303, 0.5717, 0.2763], ["Ga", 0.1542, 0.8441, 0.0565], ["Ga", 0.8417, 0.3997, 0.6768], ["O", 0.9266, 0.044, 0.256], ["Ga", 0.2432, 0.3374, 0.3773], ["O", 0.1234, 0.3782, 0.4733], ["O", 0.5991, 0.8006, 0.6869], ["O", 0.4343, 0.8381, 0.1344], ["O", 0.8266, 0.823, 0.3416], ["O", 0.8913, 0.9751, 0.4976], ["O", 0.1514, 0.0882, 0.1854], ["O", 0.9878, 0.3584, 0.9523], ["O", 0.0494, 0.1462, 0.5887], ["O", 0.2304, 0.3459, 0.8074], ["Ga", 0.292, 0.4317, 0.1188], ["O", 0.5379, 0.4778, 0.3223], ["Ga", 0.4657, 0.3537, 0.4595], ["Ga", 0.6634, 0.9347, 0.9985], ["Ga", 0.388, 0.8492, 0.9031], ["O", 0.5516, 0.0646, 0.3286], ["O", 0.5044, 0.6365, 0.1447], ["O", 0.7571, 0.4323, 0.3416], ["O", 0.2855, 0.5438, 0.2337], ["Ga", 0.0695, 0.3295, 0.0844], ["O", 0.5387, 0.2183, 0.9565], ["O", 0.1896, 0.6523, 0.4174], ["O", 0.6435, 0.5996, 0.7288], ["O", 0.331, 0.5319, 0.002], ["O", 0.4245, 0.9243, 0.7609], ["O", 0.1339, 0.4693, 0.0976], ["Ga", 0.8268, 0.9878, 0.8194], ["O", 0.5724, 0.1515, 0.742], ["N", 0.2525, 0.548, 0.6375], ["O", 0.965, 0.261, 0.1713], ["Ga", 0.2484, 0.6947, 0.7158], ["Ga", 0.9035, 0.7832, 0.9852], ["O", 0.5876, 0.7976, 0.287], ["O", 0.6949, 0.0421, 0.886], ["Ga", 0.5275, 0.7744, 0.4256], ["O", 0.125, 0.553, 0.8437], ["O", 0.8284, 0.548, 0.6356], ["N", 0.8362, 0.7552, 0.5699], ["O", 0.6242, 0.5342, 0.9697], ["Si", 0.4984, 0.2514, 0.0843], ["Ga", 0.3428, 0.4401, 0.7244], ["Ga", 0.669, 0.5586, 0.35], ["O", 0.0175, 0.8031, 0.4476], ["Ga", 0.828, 0.9307, 0.2227], ["Ga", 0.695, 0.6947, 0.6107], ["Ga", 0.7456, 0.343, 0.2074], ["Ga", 0.8888, 0.6954, 0.2203], ["O", 0.4824, 0.8855, 0.5241], ["O", 0.1986, 0.2567, 0.0097], ["N", 0.7825, 0.2144, 0.296], ["Si", 0.2238, 0.2194, 0.8691], ["Ga", 0.05, 0.8276, 0.7768], ["O", 0.2817, 0.9243, 0.0032], ["O", 0.8509, 0.134, 0.7596], ["Ga", 0.5726, 0.2811, 0.6518], ["O", 0.8015, 0.8686, 0.9164], ["N", 0.0078, 0.3878, 0.6809], ["O", 0.0482, 0.8319, 0.9391], ["O", 0.7163, 0.0039, 0.1444], ["O", 0.4468, 0.5192, 0.8111], ["Ga", 0.7085, 0.1986, 0.8296], ["Si", 0.0595, 0.6777, 0.4187], ["O", 0.163, 0.8072, 0.6757], ["O", 0.8533, 0.3152, 0.5374], ["O", 0.8776, 0.6417, 0.0407], ["Ga", 0.6617, 0.12, 0.24], ["O", 0.8265, 0.469, 0.8703], ["O", 0.6305, 0.6596, 0.4709], ["Ga", 0.4139, 0.1139, 0.3129], ["Si", 0.9221, 0.1783, 0.2727], ["Si", 0.9128, 0.6569, 0.6339], ["O", 0.2743, 0.7315, 0.8674], ["N", 0.5972, 0.2872, 0.494], ["O", 0.7838, 0.2558, 0.9556], ["O", 0.4966, 0.9754, 0.9666], ["O", 0.9942, 0.1983, 0.3887], ["O", 0.9559, 0.7015, 0.7552]]}, "run_times": ["r²SCAN and HSE06 on the channel's crystal in our DFT code (4 atoms): 11 s on 16 vCPUs (Intel Xeon).", "melt, quench and vibrations of the glass with PET-MAD, 6 runs (126 atoms): 2,310 to 6,948 s each on 4 vCPUs (AMD EPYC).", "r²SCAN relaxation of the glass in our DFT code, 6 runs (126 atoms): 260 to 411 s each on 16 vCPUs (Intel Xeon).", "levels of the glass in our DFT code, once with HSE06 and twice with dielectric-dependent PBE0, 6 runs (126 atoms): 639 to 1,216 s each on 16 vCPUs (Intel Xeon).", "melt and quench of the insulator on the channel with PET-MAD, 10 runs (303 atoms): 795 to 1,922 s each on 16 vCPUs (AMD EPYC, Intel Xeon).", "r²SCAN relaxation of the stack in our DFT code, 10 runs (393 atoms): 368 to 1,239 s each on 16 vCPUs (Intel Xeon)."]}